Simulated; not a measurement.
{"formula": "VO(S2O7)(SO4)", "space_group": "P-1", "property": "surface energy and band edges", "of": {"face": "(0 1 -1)", "termination": "O, with 2 O at 0.73 Å, S at 1.07 Å, O at 1.98 Å, VO at 2.12 Å, O at 2.82 Å, O at 2.95 Å, O at 3.19 Å and S at 3.71 Å beneath it as cut"}, "method": {"name": "r²SCAN+rVV10 on a slab, with HSE06 for the band edges that are marked so", "program": "dft", "known_error": "Magnets with a gap are untested, and on ten faces of other crystals ionisation energies were on average 0.8 eV too low in r²SCAN and 0.4 eV off in HSE06, and up to 1.7 and 1.1 too low."}, "notes": ["The slab was started in the crystal's magnetic order, and no other was tried at the face.", "Layers, chains or molecules can stay where the learned potential left them, with forces under the limit, so the outer atoms' moves are unsure.", "The cut isn't flat, but goes round some atoms.", "The cut breaks no bond between nearest neighbours.", "The slab's atoms weren't shaken in DFT, so any distortion that orders the orbitals at the face may have been missed. In our tests with a U on six faces whose ions have a choice of orbitals, shaking lowered two surface energies, by 12 and 23%.", "The slab is bare and stoichiometric. A learned potential (PET-OMat) chose its cut and starting positions, from which r²SCAN+rVV10 relaxed it, with its middle held. A reconstruction may have been missed.", "The remaining notes are on the crystal's structure and ground state.", "By the formula's charges, its anions' p bands have holes, which r²SCAN+rVV10 tends to spread too far. A real crystal would probably trap those, on single anions or between two, and so have a wider gap.", "r²SCAN+rVV10 can choose the wrong magnetic order, or give one to a crystal that really has none."], "caution": "Some of these results are doubtful; see the notes after them.", "structure": {"cell": {"a": 5.075, "b": 8.559, "c": 9.418, "alpha": 83.07, "beta": 82.68, "gamma": 87.74}, "sites": [["V", "2i", 0.2384, 0.2739, 0.194], ["S", "2i", 0.1492, 0.2106, 0.7387], ["S", "2i", 0.2258, 0.6936, 0.0361], ["S", "2i", 0.305, 0.7132, 0.6111], ["O", "2i", 0.1091, 0.2058, 0.5924], ["O", "2i", -0.017, 0.244, 0.051], ["O", "2i", 0.0465, 0.6439, 0.6956], ["O", "2i", 0.1687, 0.7737, 0.1797], ["O", "2i", 0.2308, 0.5258, 0.0691], ["O", "2i", 0.2345, 0.1002, 0.2612], ["O", "2i", 0.2779, 0.3447, 0.7747], ["O", "2i", 0.2962, 0.8817, 0.5995], ["O", "2i", 0.2525, 0.0645, 0.8092], ["O", "2i", 0.362, 0.6386, 0.483], ["O", "2i", 0.4839, 0.7595, 0.9755], ["O", "2i", 0.4948, 0.3526, 0.2824]], "relaxed_in": "r²SCAN+rVV10", "starting_structure": "a calculated one from the Alexandria database", "slab": {"atoms": 96, "thickness_A": 17.8, "surface_cell": {"a": 5.08, "b": 13.47, "gamma": 96.6}}}, "values": {"surface_energy_J_per_m2": 0.15, "ionisation_energy_eV": 9.16, "electron_affinity_eV": 8.93, "ionisation_energy_hse06_eV": 10.08, "electron_affinity_hse06_eV": 9.26, "gap_at_face_eV": 0.23, "tensile_surface_stress_averaged_over_directions_N_per_m": 0.1, "outer_atoms_move_out_from_slab_middle_A": {"O": 0.02}}, "ground_state": {"method": "r²SCAN+rVV10", "program": "dft", "energy_above_hull_meV_per_atom": 50, "magnetic_order": "ferromagnetic", "kind_of_order_is_decided_in_this_method": false}, "notes_on_the_results": {"notes": ["HSE06 changes the step in potential across the face by 0.6 eV, far more than usual, so its band edges are less sure.", "The remaining notes are on the crystal's structure and ground state.", "The crystal's relaxation moved far from the starting structure.", "The magnetic order is undecided, since the lowest states are too close to rank with confidence.", "The gap depends on the order: in r²SCAN+rVV10 and on the same k-points, another state, with opposed spins and no net moment, has a gap that is 0.06 eV wider."]}, "run_times": {"this_property": ["The learned potential PET-OMat, first guess at the structure, which DFT may not use (32 atoms): 21 s on 4 vCPUs (AMD EPYC).", "The learned potential PET-OMat, screening and relaxations of candidate slabs, 4 runs: from 2.0 min (at most 96 atoms, 1 face) to 14 min (at most 96 atoms, 12 faces) on 16 vCPUs (AMD EPYC), summing to 29 min.", "r²SCAN+rVV10 relaxation in a fixed cell, 9 runs (spin-polarised, cell with vacuum): from 88 s (64 atoms, 15 k-points, 9 steps) to 8.5 min (96 atoms, 24 k-points, 16 steps) on 16 vCPUs, summing to 37 min.", "r²SCAN+rVV10 single point, 15 runs (spin-polarised): from 19 s (32 atoms, 72 k-points) to 4.5 min (32 atoms, 605 k-points) on 16 vCPUs, summing to 21 min.", "r²SCAN+rVV10 single point with band energies, 6 runs (spin-polarised): from 7 s (32 atoms, 20 k-points, bands at 1 k-point) to 10 min (96 atoms, 24 k-points, bands at 29 k-points, cell with vacuum) on 16 vCPUs, summing to 21 min.", "HSE06 single point with band energies, 2 runs (32 atoms, 20 k-points, spin-polarised): 52 s (bands at 4 k-points) and 71 s (bands at 14 k-points) on 16 vCPUs (AMD EPYC).", "PBEsol+U single point (32 atoms, 8 k-points, spin-polarised): 13 s on 4 vCPUs (AMD EPYC).", "HSE06 single point, 5 runs (spin-polarised): from 43 s (32 atoms, 20 k-points) to 8.0 min (64 atoms, 8 k-points, cell with vacuum) on 16 vCPUs (AMD EPYC), summing to 21 min.", "Together these used 35 vCPU-hours.", "These runs were for 4 cuts of its faces together."]}}